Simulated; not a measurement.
{"formula": "Rb3Mn2Br8", "space_group": "R-3m", "property": "magnetic ordering temperature, exchange couplings and magnons", "method": {"name": "r²SCAN linear response, with a classical Monte Carlo", "program": "The DFT code and UppASD 6.0.2", "known_error": "For each of ten metals of 3d elements in our tests, it gave too high an ordering temperature, by a factor of up to two, and for SrFeO₃ by four."}, "notes": ["These values belong to the calculated collinear order, which may well not be the real one, and another order would have others.", "The spins are turned slightly, with all the electrons free to relax, and the energy is mapped on E = −Σ J e·e over pairs of unit vectors, so a positive J favours parallel spins.", "The response is on a k-mesh of 196 points, with 142 empty bands and a smearing of 0.1 eV.", "The response leaves out the U with which the crystal was relaxed.", "The model leaves out anisotropy, which can hold a collinear order against a small gain.", "The Curie–Weiss temperature is much rougher than an ordering temperature, and can have the wrong sign where couplings compete.", "A coupling's neighbours are the number of such pairs that an atom of its first site has, on average.", "The remaining notes are on the crystal's structure and ground state.", "r²SCAN+U+rVV10 can choose the wrong magnetic order, or give one to a crystal that really has none."], "caution": "Some of these results are doubtful; see the notes after them.", "values": {"curie_temperature_K": null, "mean_field_temperature_K": null, "curie_weiss_temperature_K": 180, "model_keeps_the_order": false, "magnon_bandwidth_meV": null, "mean_spins_with_what_they_induce_μB": {"Mn": 4.49}, "chief_couplings": [{"pair": "Mn–Mn", "distance_Å": 5.58, "neighbours": 1, "J_meV": -0.35}, {"pair": "Mn–Mn", "distance_Å": 5.87, "neighbours": 3, "J_meV": -0.12}, {"pair": "Mn–Mn", "distance_Å": 7.37, "neighbours": 6, "J_meV": 7.89}]}, "structure": {"cell": {"a": 7.372, "c": 28.85}, "sites": [["Rb", "3a", 0, 0, 0], ["Rb", "6c", 0, 0, 0.2047], ["Mn", "6c", 0, 0, 0.4033], ["Br", "6c", 0, 0, 0.3186], ["Br", "18h", 0.1579, 0.8421, 0.1041]], "relaxed_in": "r²SCAN+U+rVV10 (U = 1.7 eV on Mn)", "starting_structure": "a calculated one from the Alexandria database"}, "ground_state": {"method": "r²SCAN+U+rVV10", "program": "dft", "energy_above_hull_meV_per_atom": 82, "magnetic_order": "ferromagnetic", "kind_of_order_is_decided_in_this_method": false}, "notes_on_the_results": {"notes": ["An oxide or a halide without a gap is often a false metal, whose couplings can be far from the real crystal's.", "In this calculation it is a metal.", "All of one atom's couplings add up to: Mn +46.6 meV. The model fades them out between 7 and 14 Å, and each sum is of the faded ones, though the chief couplings are given whole.", "Cooled in UppASD, the model ends in another collinear order, 0.37 meV per spin below this order. That gain is 1.6% of the cooled state's energy. In that state the Mn–Mn pairs at 5.58 Å that are parallel in this order have a mean cosine of −1.00, and the Mn–Mn pairs at 5.87 Å that are parallel in this order have a mean cosine of −1.00.", "In a classical Monte Carlo (UppASD) the cooled state orders at 95 K, against 183 K in mean field. Since that state isn't the collinear order that was calculated, neither of its temperatures is given as a value. In one direction its order has next to no stiffness, since its layers or chains are hardly coupled or since couplings cancel, and a lone layer or chain of such spins never quite orders. So the Monte Carlo's figure is only an estimate: the temperature at which the order spreads across the finite sample that was simulated, or across one of its layers. Whether and where the real crystal orders would depend on its anisotropy and on quantum fluctuations, which are left out.", "The remaining notes are on the crystal's structure and ground state.", "The magnetic order is undecided, since the lowest states are too close to rank with confidence.", "The crystal comes out as a metal with its U, which suits insulators: a U favours moments, and an order of charges or orbitals that would open a gap can be missed."]}, "run_times": {"this_property": ["r²SCAN single point (13 atoms, 49 k-points, spin-polarised, light settings): 33 s on 4 vCPUs (Intel Xeon).", "r²SCAN single point with exchange couplings (13 atoms, 196 k-points, spin-polarised): 8.6 min on 16 vCPUs (Intel Xeon).", "UppASD, classical Heisenberg Monte Carlo temperature scan with the model's ground state (2 spins and 49 couplings per cell, supercells of some thousands of spins): 38 s on 16 vCPUs (Intel Xeon).", "Together these used 2.5 vCPU-hours."]}}